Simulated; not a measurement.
{"formula": "ScTa2Fe9", "space_group": "R-3m", "property": "plasma frequency and Fermi velocity", "method": {"name": "r²SCAN", "program": "The DFT code and BoltzTraP2 26.3.1", "known_error": "In our tests on 28 metals, its plasma frequencies missed the measured ones by 13% in the median and were mostly too high, most of all in the magnets Fe and FeSn, at 1.7 and 2.6 times the measured."}, "notes": ["BoltzTraP2 interpolated the bands from 396 irreducible k-points. The sums over the Fermi surface are at 300 K, without spin–orbit coupling. The plasma frequency is Drude's, unscreened. All electrons are taken to have one mean free path λ, which isn't calculated. Correlations that make electrons heavier are left out.", "These are the figures of the magnetic order that is given, and can change much with that order.", "The remaining notes are on the crystal's structure and ground state.", "r²SCAN puts the magnetic metals Cr, Fe and Co too low in energy beside many of their compounds, so one that has been made can seem unstable, most of all where that element is among its competing phases.", "r²SCAN can give a metal moments that are too large, or that the real one lacks, and can choose the wrong order."], "structure": {"cell": {"a": 4.872, "c": 23.591}, "sites": [["Sc", "3a", 0, 0, 0], ["Ta", "6c", 0, 0, 0.1434], ["Fe", "3b", 0, 0, 0.5], ["Fe", "6c", 0, 0, 0.3333], ["Fe", "18h", 0.1652, 0.8348, 0.248]], "relaxed_in": "r²SCAN", "starting_structure": "a calculated one from the Alexandria database"}, "values": {"plasma_frequency_eV": 2.89, "rms_fermi_velocity_1e5_m_per_s": 3.11, "resistivity_times_mean_free_path_1e-16_ohm_m2": 19.8, "lowest_plasma_frequency_eV": 2.34, "highest_plasma_frequency_eV": 3.13, "resistivity_times_mean_free_path_along_best_axis_1e-16_ohm_m2": 17.2, "resistivity_times_mean_free_path_along_worst_axis_1e-16_ohm_m2": 28.1, "spin_polarisation_of_current_percent": 21}, "ground_state": {"method": "r²SCAN", "program": "dft", "energy_above_hull_meV_per_atom": 29, "magnetic_order": "ferrimagnetic"}, "notes_on_the_results": {"notes": ["The plasma frequency is 3.13 eV in the ab plane and 2.34 along c, with a root mean square of 2.89.", "The resistivity times λ is 17.2 × 10⁻¹⁶ Ω m² in the ab plane and 28.1 along c, with a harmonic mean of 19.8.", "The mean plasma frequency is 2.25 eV for the majority spin and 1.82 eV for the minority spin, which add in squares. In these sums the two spins have 0.24 and 0.20 states per eV and atom, with root-mean-square velocities of 3.27 and 2.90 × 10⁵ m/s. With one relaxation time, the current's spin polarisation is 21%, in favour of the majority spin."]}, "run_times": {"this_property": ["r²SCAN single point with band energies, 6 runs (12 atoms, 500 k-points, spin-polarised): from 18 s (bands at 58 k-points) to 44 s (bands at 320 k-points) on 16 vCPUs (AMD EPYC), summing to 2.9 min.", "BoltzTraP2, band interpolation and Boltzmann transport, 3 runs (12 atoms, 18 bands): from 5 s (144 irreducible k-points) to 8 s (396 irreducible k-points) on 4 vCPUs (AMD EPYC), summing to 19 s.", "Together these used 47 vCPU-minutes."]}}